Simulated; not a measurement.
{"formula": "BaPt6Sb4", "space_group": "I-42m", "property": "Mössbauer parameters", "of": {"nucleus": "121Sb"}, "method": {"name": "r²SCAN", "program": "dft", "known_error": "In our tests its isomer shifts missed 16 measured ones by 0.5 mm/s on average, and its quadrupole couplings missed 83 measured ones of various elements, three of them Sb's, by 10% in the median."}, "notes": ["The parameters are for atoms at rest. Velocities are for the γ ray of 37.13 keV. The coupling is eQVzz, for the ground level's tabulated quadrupole moment Q of −543 mb (Stone, IAEA, INDC(NDS)-0833, 2021).", "The isomer shift is against InSb, from the density at the nucleus by a straight line that is fitted to the measured shifts of 16 sites. In our tests that line put InSb itself at +0.47 mm/s, and not at zero. How well it ranks similar crystals hasn't been tested.", "Spin–orbit coupling is left out, which can move the gradients at and beside Pt and Sb. In our tests it moved some heavy elements' by next to nothing, and Bi's in Bi₂Se₃ by over half."], "structure": {"cell": {"a": 7.017, "c": 9.811}, "sites": [["Ba", "2a", 0, 0, 0], ["Pt", "4c", 0, 0.5, 0], ["Pt", "8i", 0.1627, 0.1627, 0.3849], ["Sb", "8i", 0.2059, 0.2059, 0.6583]], "relaxed_in": "r²SCAN", "starting_structure": "a calculated one from the Alexandria database"}, "values": {"sites": {"Sb": {"isomer_shift_mm_per_s": 0.55, "quadrupole_coupling_mm_per_s": 5.37, "Vzz_1e21_V_per_m2": -12.2, "asymmetry": 0.65, "Vzz_axis": "at 34° to its shortest bond (to Pt)"}}}, "ground_state": {"method": "r²SCAN", "program": "dft", "energy_above_hull_meV_per_atom": 106, "magnetic_order": "none"}, "notes_on_the_results": {"notes": ["By Löwdin's projections, Sb's valence shell holds 1.62 s and 3.30 p electrons, of which the p orbital along the axis of Vzz holds 1.15 electrons, and the two across it 1.08 each on average. These counts move charge from anions to cations, so they compare only between sites with like neighbours, and to about 0.03 electron. In our tests an imbalance of under 0.2 electron followed the gradient poorly. In a few test crystals an s electron was worth about −19 mm/s of shift, and a p electron +1."]}, "run_times": {"this_property": ["r²SCAN single point with electric field gradients (11 atoms, 9×9×9 k-mesh): 24 s on 16 vCPUs (Intel Xeon).", "r²SCAN single point with electric field gradients (11 atoms, 7×7×7 k-mesh): 45 s on 4 vCPUs (Intel Xeon).", "r²SCAN single point (11 atoms, 7×7×7 k-mesh): 82 s on 4 vCPUs (Intel Xeon).", "Together these used 15 vCPU-minutes."]}}